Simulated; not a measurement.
{"formula": "DyPSe3S", "space_group": "P-1", "property": "point defect", "of": {"defect": "S vacancy"}, "method": {"name": "DD-RSH-CAM supercell at one k-point, with the atoms held where r²SCAN+rVV10 left them after a search in PBEsol, and corrected for its size", "program": "VASP 6.6.1, with our DFT code for the band gap and the permittivities, and pydefect 0.10.1 for the correction", "known_error": "Seven anion vacancies' levels were 0.2 eV from measured ones on average."}, "notes": ["Charges from +2 to 0 were calculated, in a supercell of 48 atoms whose images lie 11.0 Å apart. There, at one mean-value k-point, away from Γ, VASP relaxed six defect structures with PBEsol, and then, with r²SCAN+rVV10, the best at each charge that the defect held. A relaxation stops, often at its first step in the second functional, once it is predicted to gain under 4 meV more in the first or 8 meV in the second, and that gain is counted. One that runs out of steps may have up to 50 meV left. The size correction (after Kumagai and Oba) uses a static permittivity of 5.5 to 10.9 by axis.", "The remaining notes are on the crystal's structure and ground state.", "Dy is calculated as trivalent, with its 4f electrons held in the core, so their moment and levels are left out. Its PAW file is pslibrary's, regenerated with an added f projector that was set by agreement with VASP.", "The gap in r²SCAN+rVV10 is typically 20 to 30% too narrow, by our tests."], "caution": "Some of these results are doubtful; see the notes after them.", "structure": {"cell": {"a": 6.641, "b": 6.8, "c": 7.163, "alpha": 84.93, "beta": 88.43, "gamma": 80.18}, "sites": [["Dy", "2i", 0.2116, 0.1968, 0.0656], ["P", "2i", 0.3076, 0.7705, 0.7989], ["Se", "2i", 0.0737, 0.0423, 0.7344], ["Se", "2i", 0.1222, 0.5321, 0.7683], ["Se", "2i", 0.4267, 0.2612, 0.3841], ["S", "2i", 0.3951, 0.7777, 0.073]], "relaxed_in": "r²SCAN+rVV10", "starting_structure": "a calculated one from the Open Quantum Materials Database"}, "values": {"host_band_gap_eV": 2.55, "stable_charges": [1, 0], "further_charges_may_be_stable": true, "transition_levels": [{"charges": "+1/0", "above_valence_band_eV": 0.94, "below_conduction_band_eV": 1.61}]}, "ground_state": {"method": "r²SCAN+rVV10", "program": "our DFT code", "energy_above_hull_meV_per_atom": 12, "magnetic_order_without_4f_moments": "none"}, "notes_on_the_results": {"notes": ["VASP then ran DD-RSH-CAM on three of the defect's structures and on the perfect cell, with the atoms held. Those are the states that were stable in r²SCAN or might become so, and the hybrid hasn't tested any other charge. The valence-band top is the perfect cell's highest level, moved by r²SCAN's step from its k-point to the true top, and the gap of 2.5 eV is DD-RSH-CAM's by our DFT code. The 4f electrons of Dy are held in the core, so any band edge, level or trapping that they would bring is left out. DD-RSH-CAM's share of exact exchange falls from 100% at short range to 17% at long range, which is the inverse of the crystal's electronic permittivity, and is half way between at 0.4 Å.", "As the Fermi level rises through the gap, the defect's charge goes from +1 to 0. (+1/0) lies 0.94 eV above the valence-band top and 1.61 eV below the conduction-band bottom. No negative state was found to be stable in the gap.", "Counting from the valence-band top, the study from r²SCAN+rVV10's energies, in HSE06's gap of 2.1 eV, has (+1/0) at 0.75 eV. That puts (+1/0) 1.38 eV below HSE06's conduction-band bottom.", "At a charge of +1, with one unpaired electron and 88% of the atoms' spin on one P and three Se, one Se atom nearby moves 3.5 Å, into the empty site, and then has 1 P at 2.23 Å and 2 Dy at 2.94 to 3.01 Å. At a charge of 0, one Se atom nearby moves 1.3 Å towards the site, and then has 1 P at 2.26 Å and 2 Dy at 2.77 to 2.83 Å.", "At a charge of +1, DD-RSH-CAM leaves a force of 0.7 eV/Å, net of any in the perfect cell, on an atom, so that state might gain up to some tenths of an eV by relaxing.", "No run was made at a negative charge, since the search stops where PBEsol shows no level of the defect's own for more electrons, so such a state isn't ruled out.", "At a charge of +1 it has in effect become Se on S's site beside a vacancy of Se. No barrier to that change was calculated, so a plain vacancy may persist, with other levels. Only the nearest neighbours are listed, so longer bonds may be left out."]}, "run_times": {"this_property": ["Our DFT code, r²SCAN DFPT permittivity and Born charges with their ground state (12 atoms, 48 k-points, 576-point k-mesh for the field's response in a reduced basis): 4.0 min on 16 vCPUs (AMD EPYC).", "Our DFT code, RPA@r²SCAN dielectric matrix at one q-point with its ground state (12 atoms, 2 k-points, 1,324 empty bands, 150 eV screening cutoff): 17 s on 16 vCPUs (AMD EPYC).", "Our DFT code, DD-RSH-CAM single point (12 atoms, 36 k-points): 3.5 min on 16 vCPUs (Intel Xeon).", "Our DFT code, DD-RSH-CAM's screened stand-in single point with band energies (12 atoms, 36 k-points, bands at 5 k-points): 3.1 min on 16 vCPUs (AMD EPYC).", "Our DFT code, r²SCAN single point (12 atoms, 36 k-points): 14 s on 4 vCPUs (Intel Xeon).", "Our DFT code, r²SCAN single point (12 atoms, 140 k-points): 19 s on 16 vCPUs (Intel Xeon).", "Our DFT code, r²SCAN single point with band energies, 2 runs (12 atoms, 36 k-points): 10 s (bands at 66 k-points) and 12 s (bands at 126 k-points) on 16 vCPUs (AMD EPYC).", "Our DFT code, r²SCAN single point with band energies, 2 runs (12 atoms): 24 s (36 k-points, bands at 15 k-points) and 33 s (60 k-points, bands at 4 k-points) on 4 vCPUs (Intel Xeon).", "Our DFT code, HSE06 single point with band energies (12 atoms, 36 k-points, bands at 5 k-points): 3.9 min on 16 vCPUs (AMD EPYC).", "Our DFT code, r²SCAN DFPT Γ-point phonons, permittivity and Born charges with their ground state (12 atoms, 48 k-points, 576-point k-mesh for the field's response in a reduced basis): 11 min on 16 vCPUs (AMD EPYC).", "pydefect, finite-size charge corrections, 8 runs: 2 to 4 s each on 4 vCPUs, summing to 20 s.", "Its runs, timed or not, include those on the perfect crystal, and the semilocal search for the defect's structures."]}}